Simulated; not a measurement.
{"formula": "Nb2Te2S", "space_group": "P2_1/m", "property": "Bader charges", "method": {"name": "r²SCAN, with Bader's analysis of the density", "program": "our DFT code", "known_error": "In our tests on over 100 crystals, our DFT code's and VASP's mean charges of an element differed by 0.01 e in the median, and by about 0.3 e at most, in perchlorates, where our DFT code's match a calculation with all the electrons."}, "notes": ["Sites are numbered by element in the order of the structure's list, and are given only where an element's atoms differ by 0.05 e or more.", "A Bader charge is not an oxidation state: in a salt it's usually smaller, and in an alloy it also counts how the atoms share the space.", "Our own script averages the atoms' charges, and gives any maximum of the density on a bond between two like atoms of a non-metal or metalloid to those atoms.", "Electrons between the atoms, as in an electride, count as an atom's unless the density has a maximum there.", "The values leave out spin–orbit coupling."], "values": {"mean_charges_e": {"Nb": 1.21, "Te": -0.71, "S": -0.99}, "charges_of_unlike_sites_e": {"Nb1": 1.4, "Nb2": 1.01, "Te1": -0.63, "Te2": -0.8}, "mean_basin_volumes_Å3": {"Nb": 15.2, "Te": 30.4, "S": 24.3}}, "structure": {"cell": {"a": 6.863, "b": 3.588, "c": 9.593, "beta": 101.96}, "sites": [["Nb", "2e", 0.1094, 0.25, 0.1152], ["Nb", "2e", 0.3274, 0.25, 0.5056], ["Te", "2e", 0.5221, 0.25, 0.2807], ["Te", "2e", 0.9742, 0.25, 0.6608], ["S", "2e", 0.7577, 0.25, 0.0083]], "relaxed_in": "r²SCAN", "starting_structure": "a calculated one, made by putting other elements into a structure from the Materials Project or the Crystallography Open Database and relaxing it with the learned potential PET-OMat"}, "ground_state": {"method": "r²SCAN", "program": "our DFT code", "energy_above_hull_meV_per_atom": 37, "magnetic_order": "none"}, "run_times": {"this_property": ["Our DFT code, r²SCAN single point with Bader charges (10 atoms, 392 k-points): 14 s on 16 vCPUs (AMD EPYC)."]}}